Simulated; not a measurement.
{"formula": "TiPdAg", "space_group": "P4/nmm", "property": "electric field gradients and quadrupole couplings", "method": {"name": "r²SCAN", "program": "our DFT code", "known_error": "In our tests on 74 crystals, 83 quadrupole couplings of various elements lay typically 10% from the measured ones, and within 25% four times in five, though small ones can be far off."}, "notes": ["The gradients are for atoms at rest. Vzz is the tensor's principal value of largest size. A coupling is the size of eQVzz/h, for the isotope's tabulated quadrupole moment Q (Stone, IAEA, INDC(NDS)-0833, 2021).", "The gradient at Pd is what is left of large parts that cancel. In our repeats of gradients over 0.3 × 10²¹ V/m² that passed our other checks, our DFT code's and VASP's sizes differed by over a quarter at 3 of 36 sites of Pd and 12 of 55 of Pt."], "caution": "Some of these results are doubtful; see the notes after them.", "structure": {"origin_choice": 2, "cell": {"a": 3.152, "c": 9.814}, "sites": [["Ti", "2c", 0.25, 0.25, 0.0894], ["Pd", "2c", 0.25, 0.25, 0.7695], ["Ag", "2c", 0.25, 0.25, 0.4124]], "relaxed_in": "r²SCAN", "starting_structure": "a calculated one from the Alexandria database"}, "values": {"sites": {"Ti": {"Vzz_1e21_V_per_m2": 2.56, "asymmetry": 0.0, "Vzz_axis": "along c", "isotope": "49Ti", "quadrupole_coupling_size_MHz": 15.3, "highest_NQR_line_MHz": 3.27}, "Pd": {"Vzz_1e21_V_per_m2": -9.41, "asymmetry": 0.0, "isotope": "105Pd", "quadrupole_coupling_size_MHz": 150, "highest_NQR_line_MHz": 45.1}, "Ag": {"Vzz_1e21_V_per_m2": 0.37, "asymmetry": 0.0}}}, "ground_state": {"method": "r²SCAN", "program": "our DFT code", "energy_above_hull_meV_per_atom": 24, "magnetic_order": "none"}, "notes_on_the_results": {"notes": ["At Pd and Ag, a coarser mesh of k-points may change the gradient by up to a quarter, or by 0.04 × 10²¹ V/m² where it is small."]}, "run_times": {"this_property": ["Our DFT code, r²SCAN single point with electric field gradients (6 atoms, 3,888 k-points): 14 s on 16 vCPUs (AMD EPYC).", "Our DFT code, r²SCAN single point with electric field gradients (6 atoms, 1,960 k-points): 21 s on 4 vCPUs (AMD EPYC).", "Together these used 5.1 vCPU-minutes."]}}